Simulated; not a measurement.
{"reaction": "GeH2F2 → GeH2F + F", "what": "Loss of F from difluorogermane as a radical, in the gas", "about": "Each species is calculated as one uncharged molecule in vacuum, in its lowest form found, whatever its form in a real solid, liquid or vapour. Molecules are chosen to fill series, and some have never been made.", "series": ["Loss of F from MH2F2 as a radical, in the gas", "Loss of X from GeH2X2 as a radical, in the gas", "Loss of F from GeF2Z2 as a radical, in the gas", "Loss of F from GeFₙH₄₋ₙ as a radical, in the gas"], "method": {"program": "The DFT code, in Gaussian basis sets, with all electrons and scalar relativity (X2C).", "structures": "Shapes, conformers and spins were searched with the learned potential OrbMol-v2. The lowest few of each spin were then relaxed in PBE0-D3(BJ), which also gave the harmonic vibrations. That used x2c-TZVPPall on C and H, and the energies' basis on other atoms.", "energies": "Single points on those structures, each with a search for lower electronic states, in x2c-TZVPPall (quadruple zeta from K on) with added diffuse functions, and with no counterpoise correction. Open shells are unrestricted, and so is a singlet where that lowers it. Each species has the spin that is lowest in ωB97M-V, which is the main method. ωB97M(2) is a double hybrid.", "CCSD(T)": "On restricted Hartree–Fock orbitals, in x2c-TZVPPall, plus MP2's change on going to x2c-QZVPPall with added diffuse functions. Hf to Hg instead have cc-pwCVTZ-PP and cc-pwCVQZ-PP, with core potentials. The valence is correlated, with any shells just under it, and the rest is frozen. It isn't extrapolated to a complete basis.", "thermal_terms": "An ideal gas at 1 bar, of rigid rotors with PBE0-D3(BJ)'s unscaled harmonic vibrations. The entropy of modes under about 100 cm⁻¹ is damped by Grimme's formula. Only one conformer counts, so entropies and free energies of floppy molecules are rough. All the methods share these terms, and the spin–orbit shift.", "charges_and_bond_orders": "Intrinsic charges and spin populations come from the DFT code's own form of intrinsic atomic orbitals, and bond orders are Wiberg–Mayer indices in similar orbitals.", "spin_orbit_coupling": "Only degenerate radicals' first-order lowering is counted, from their PBE0 orbitals, or for a free atom from the DFT code's built-in PBE atom."}, "check_against_measurements": "On 36 measured main-group bond enthalpies (nearly all to H, halogens or alkyls, and none of them to Ga or In), ωB97M-V is off by a mean of 10 kJ/mol (3.1%), and passes the marks that were set beforehand. Its changes between like molecules are 18% off, and 40 of the 40 clear ones have the right sign. The other methods' mean errors are PBE0-D3(BJ) 4.7% on 39, r²SCAN-D4 5.4% on 39, ωB97M(2) 3.3%, CCSD(T) 3.3% on 38. Cases that the two ωB97M functionals were probably fitted to don't count for those.", "check_of_the_search": "Of 139 random reactions that were searched again, with 2.5 times the effort and other random starts, 0 of 263 species and 2 of 32 saddles came out over 4 kJ/mol lower. The largest fall in a barrier was 41 kJ/mol (13%). The reaction enthalpies moved by a mean of 0.1 kJ/mol (0.04%). That leaves out 1 whose repeat hadn't ended.", "products_less_reactants": {"enthalpy_at_298_K_kJ_per_mol": {"ωB97M-V": 534.5, "PBE0-D3(BJ)": 523.4, "r²SCAN-D4": 531.2, "ωB97M(2)": 541.0, "CCSD(T)": 542.1}, "agreement": "The 5 values agree on its sign. They span 19 kJ/mol, or 3% of ωB97M-V's.", "its_parts_kJ_per_mol": {"ωB97M-V electronic energy": 543.6, "spin–orbit shift": -1.7, "PBE0-D3(BJ) zero-point energy": -12.1, "heating to 298 K": 4.6}, "PBE0-D3(BJ)_entropy_at_298_K_J_per_mol_K": 145, "ωB97M-V_Gibbs_energy_at_1_bar_kJ_per_mol": {"298 K": 491, "500 K": 462, "700 K": 432}, "D3(BJ)_dispersion's_part_of_PBE0's_value_kJ_per_mol": 1.3}, "the_broken_bond_in_PBE0-D3(BJ)": {"ligand": "F", "distances_Å": {"Ge–F": 1.72}, "bond_order": 0.68, "relaxed_force_constant_N_per_m": 458, "ligand's_intrinsic_charge_e": -0.55, "ligand's_Bader_charge_e": -0.72, "electronic_energy_to_part_the_unrelaxed_fragments_kJ_per_mol": 537, "their_relaxation_afterwards_kJ_per_mol": {"the rest": -5, "the ligand": 0}}, "ceilings_on_the_rate": {"method": "A rough ceiling, as no path was searched: the equilibrium constant, times the rate at which the two products would rejoin if every collision of hard spheres 5 Å across did so, and at most kT/h. A barrier to rejoining, a change of spin or the need to line up makes the real rate lower, perhaps by powers of ten. It's the forward rate alone, in the high-pressure limit, so a small molecule at a reactor's pressure can be far slower, and a surface far faster. The rates aren't checked against measurements, and an error of 10 kJ/mol changes one 8-fold at 300 °C. The methods share their entropies, whose error can be tenfold too, and isn't in the spread.", "200 °C": {"log10_of_the_rate_per_s": {"ωB97M-V": -41.4, "PBE0-D3(BJ)": -40.2, "r²SCAN-D4": -41.1, "ωB97M(2)": -42.1, "CCSD(T)": -42.3}, "spread_across_methods_in_powers_of_ten": 2.1, "in_ωB97M-V": {"set_by": "the products' parting", "ΔH_kJ_per_mol": 536, "log10_of_the_prefactor_of_exp(−ΔH/RT)_per_s": 17.7}}, "300 °C": {"log10_of_the_rate_per_s": {"ωB97M-V": -31.1, "PBE0-D3(BJ)": -30.1, "r²SCAN-D4": -30.9, "ωB97M(2)": -31.7, "CCSD(T)": -31.8}, "spread_across_methods_in_powers_of_ten": 1.7, "in_ωB97M-V": {"set_by": "the products' parting", "ΔH_kJ_per_mol": 536, "log10_of_the_prefactor_of_exp(−ΔH/RT)_per_s": 17.7}}, "400 °C": {"log10_of_the_rate_per_s": {"ωB97M-V": -23.9, "PBE0-D3(BJ)": -23.1, "r²SCAN-D4": -23.7, "ωB97M(2)": -24.4, "CCSD(T)": -24.5}, "spread_across_methods_in_powers_of_ten": 1.4, "in_ωB97M-V": {"set_by": "the products' parting", "ΔH_kJ_per_mol": 536, "log10_of_the_prefactor_of_exp(−ΔH/RT)_per_s": 17.7}}}, "species": [{"species": "GeH2F2", "name": "difluorogermane", "formula": "H2F2Ge", "spin": "singlet", "starts_relaxed": {"by the learned potential": 16, "by DFT, until clearly higher": 3}, "in_PBE0-D3(BJ)": {"bonds_to_the_centre": [{"ligand": "H", "count": 2, "distances_Å": {"Ge–H": 1.518}, "bond_order": 0.91, "relaxed_force_constant_N_per_m": 285, "ligand's_intrinsic_charge_e": -0.1}, {"ligand": "F", "count": 2, "distances_Å": {"Ge–F": 1.72}, "bond_order": 0.68, "relaxed_force_constant_N_per_m": 458, "ligand's_intrinsic_charge_e": -0.55}], "angles_degrees": {"F–Ge–F": [105], "F–Ge–H": [108], "H–Ge–H": [120]}, "centre's_charge_e": {"intrinsic": 1.31, "Bader": 2.05}, "dipole_moment_D": 2.71, "highest_filled_level_eV": -10.07, "orbital_gap_eV": 9.62, "zero_point_energy_kJ_per_mol": 53.7, "entropy_at_298_K_J_per_mol_K": 277, "strongest_harmonic_infrared_bands_[cm⁻¹,km/mol]": [[590, 67], [717, 233], [855, 36], [2200, 32], [2219, 96]], "atoms_Å": "Ge 0.000 0.000 0.000; H 1.162 -0.831 -0.515; H 0.162 1.498 0.190; F -0.497 -0.669 1.505; F -1.334 -0.253 -1.057"}}, {"species": "GeH2F", "name": "fluorodihydridogermanium", "formula": "H2FGe", "spin": "doublet", "⟨S²⟩_in_ωB97M-V": 0.752, "starts_relaxed": {"by the learned potential": 16, "by DFT, until clearly higher": 3}, "in_PBE0-D3(BJ)": {"bonds_to_the_centre": [{"ligand": "H", "count": 2, "distances_Å": {"Ge–H": 1.542}, "bond_order": 0.94, "relaxed_force_constant_N_per_m": 247, "ligand's_intrinsic_charge_e": -0.09}, {"ligand": "F", "count": 1, "distances_Å": {"Ge–F": 1.742}, "bond_order": 0.72, "relaxed_force_constant_N_per_m": 414, "ligand's_intrinsic_charge_e": -0.55}], "angles_degrees": {"F–Ge–H": [105], "H–Ge–H": [114]}, "centre's_charge_e": {"intrinsic": 0.72, "Bader": 1.34}, "centre's_intrinsic_spin_population": 0.83, "dipole_moment_D": 2.08, "highest_filled_level_eV": -6.8, "orbital_gap_eV": 3.54, "zero_point_energy_kJ_per_mol": 41.6, "entropy_at_298_K_J_per_mol_K": 263, "strongest_harmonic_infrared_bands_[cm⁻¹,km/mol]": [[623, 21], [676, 114], [828, 42], [2028, 53], [2092, 166]], "atoms_Å": "Ge 0.000 0.000 0.000; H -1.080 -0.770 -0.788; H 1.323 0.176 -0.774; F -0.636 1.611 0.189"}}, {"species": "F", "name": "fluorine atom", "formula": "F", "smiles": "[F]", "spin": "doublet", "⟨S²⟩_in_ωB97M-V": 0.752}], "run_times": ["search over shapes, conformers and spins, with the learned potential OrbMol-v2, 2 runs (4 to 5 atoms): 11 to 12 s each on 4 vCPUs (AMD EPYC).", "PBE0-D3(BJ) relaxations and vibrations, in the DFT code, 3 runs (1 to 5 atoms): 4 to 85 s each on 4 vCPUs (AMD EPYC).", "single points in four functionals, with PBE0's charges and bond orders, in the DFT code, 3 runs (1 to 5 atoms): 3 to 34 s each on 4 vCPUs (AMD EPYC).", "CCSD(T) in a triple-zeta basis, and MP2 in a quadruple-zeta one, in the DFT code (5 atoms): 18 s on 8 vCPUs (AMD EPYC).", "CCSD(T) in a triple-zeta basis, and MP2 in a quadruple-zeta one, in the DFT code, 2 runs (1 to 4 atoms): 4 to 15 s each on 4 vCPUs (AMD EPYC).", "PBE0-D3(BJ) single points of the two unrelaxed fragments, in the DFT code (4 atoms): 6 s on 4 vCPUs (AMD EPYC)."]}